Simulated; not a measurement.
{"series": "Crystals of Zr with 3 ligands bound by 1 N, 1 ligand bound by 2 N", "what_changes": "the ligands, or the crystal's form", "about": "These values are gathered from the members' own records, and the series may have further members that aren't given here. A pair of members is compared in the methods that have both. The methods disagree on it if two put it in opposite orders, each by more than any stated margin, and it's otherwise too close to tell if one is within that margin. Signs are counted likewise. A percentage is null where the mean size is within the margin. Agreement between methods doesn't show that they're right.", "quantities": [{"quantity": "the static energy of sublimation, in kJ/mol", "methods_and_checks": ["Plane-wave PAW DFT in VASP 6.6.1, at 520 eV, without spin–orbit coupling. rev-vdW-DF2 relaxed the crystal, with its cell and in its starting symmetry unless a mode at Γ proved clearly unstable, and the free molecule. r²SCAN-D4, r²SCAN+rVV10 and, in all but the dearest crystals, PBE0-D4 are single points on those structures. The compound is taken to stay this crystal and to evaporate whole: melting, other crystal forms, the loss of a ligand and decomposition weren't calculated, so a value doesn't show that it can be sublimed. In a check against measurements, rev-vdW-DF2 met our marks for enthalpies and temperatures, but missed our mark for changes between like compounds. They're mostly halides, carbonyls, cyclopentadienyls and β-diketonates, with no amide or alkoxide. Some vibrations, single points and gases' shapes were redone after its first scores. On 69 measured crystals the enthalpy's mean error was 13% in rev-vdW-DF2, 13% in r²SCAN-D4, 19% in r²SCAN+rVV10 and 11% in PBE0-D4, with biases of +8%, +3%, +17% and +3%. Part of that is the measurements', as two of one compound differ by 13% on average, in the 39 that have several. In rev-vdW-DF2 the change between 92 like pairs was off by 14 kJ/mol (81% of its mean size), with the right sign in 40 of the 53 changes of 10 kJ/mol or more. On 29, the kelvins at which a measured pressure is reached were off by 8%, 12%, 8% and 12%, in that order of methods, and the pressures by a mean 1.0, 1.6, 1.0 and 1.7 powers of ten. For the 16 metal-organics, hypothetical packings included, log10 of the calculated pressure over the measured one averaged +1.2, +1.9, +0.1 and +2.4, and 9 M(acac)3's entropies of sublimation were 12 to 20% too high, which r²SCAN+rVV10's high enthalpies offset. Hypothetical packings were off by 24% in 25 enthalpies and 15% in 6 temperatures, in rev-vdW-DF2. The worst temperature, ZrBr4's, was off by -44%."], "members": [{"member": "Zr(C15H28N3)(NMe2)3 (C15H28N3 is CN(C)C(=NC1CCCCC1)[N-]C1CCCCC1; NMe2 is C[N-]C) in P2_1/c, hypothetical, packed as its analogue in COD 4067590", "rev-vdW-DF2": 145.6, "r²SCAN-D4": 126.5, "r²SCAN+rVV10": 151.3, "PBE0-D4": 116.7}, {"member": "Zr(C11H20N3)(iPr-guan)(NMe2)2 (C11H20N3 is CC(C)(C)n1ccn(C(C)(C)C)c1=[N-]; iPr-guan is CC(C)N=C(N(C)C)[N-]C(C)C; NMe2 is C[N-]C) in P2_12_12_1, hypothetical, packed as its analogue in COD 4344723", "rev-vdW-DF2": 148.5, "r²SCAN-D4": 128.7, "r²SCAN+rVV10": 153.1, "PBE0-D4": 119.3}, {"member": "Zr(C15H28N3)(hmds)(NMe2)2 (C15H28N3 is CN(C)C(=NC1CCCCC1)[N-]C1CCCCC1; hmds is C[Si](C)(C)[N-][Si](C)(C)C; NMe2 is C[N-]C) in P-1, COD 4078085", "rev-vdW-DF2": 163.5, "r²SCAN-D4": 139.9, "r²SCAN+rVV10": 166.2, "PBE0-D4": 133.0}], "agreement": {"margin": 2.0, "all methods": {"on_each_member's_sign": {"agree": 3, "disagree": 0}, "on_each_pair's_order": {"agree": 2, "disagree": 0, "too_close_to_tell": 1}}, "r²SCAN-D4 against rev-vdW-DF2": {"on_each_member's_sign": {"agree": 3, "disagree": 0}, "on_each_pair's_order": {"agree": 3, "disagree": 0}, "mean_difference": -20.8, "mean_absolute_difference_as_percent_of_the_mean_size": 13.7, "mean_absolute_difference_in_changes_between_members_as_percent_of_their_mean_size": 25.1}, "r²SCAN+rVV10 against rev-vdW-DF2": {"on_each_member's_sign": {"agree": 3, "disagree": 0}, "on_each_pair's_order": {"agree": 2, "disagree": 0, "too_close_to_tell": 1}, "mean_difference": 4.33, "mean_absolute_difference_as_percent_of_the_mean_size": 2.8, "mean_absolute_difference_in_changes_between_members_as_percent_of_their_mean_size": 16.8}, "PBE0-D4 against rev-vdW-DF2": {"on_each_member's_sign": {"agree": 3, "disagree": 0}, "on_each_pair's_order": {"agree": 3, "disagree": 0}, "mean_difference": -29.5, "mean_absolute_difference_as_percent_of_the_mean_size": 19.4, "mean_absolute_difference_in_changes_between_members_as_percent_of_their_mean_size": 8.9}}}]}